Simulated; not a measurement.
{"title": "The residual resistivity of W2N (fcc metal with ordered N in half of its octahedral holes) with O on sites of N, 3.1 for each 100 of all its sites, which is 9% of its N sites", "composition, at.%": {"W": 66.7, "N": 30.2, "O": 3.1}, "the perfect crystal": "W2N (fcc metal with ordered N in half of its octahedral holes), I4_1/amd (141)", "series": ["The residual resistivity of W2N (fcc metal with ordered N in half of its octahedral holes) with O on sites of N", "The residual resistivity of W2N (fcc metal with ordered N in half of its octahedral holes) with defects, about 3 for each 100 of all the crystal's sites", "The residual resistivity of nitrides with O on sites of N, about 3 for each 100 of all the crystal's sites"], "method": "The Kubo–Greenwood formula, summed by our own script on the levels and velocities of plane-wave PAW DFT in VASP 6.6.1, in r²SCAN, PBEsol and LDA, all on structures that PBEsol relaxed at 520 eV on 2×2×2 k-points. Each method has one self-consistent run on each cell, on 8 other inequivalent k-points, at 400 eV, with a Gaussian smearing of 0.1 eV and the PBE PAW datasets N, O and W. The runs have no spin, and no moments were tried. A periodic cell conducts perfectly by itself, so each one's conductivity, as a mean over directions, was summed with an added scattering rate η of 0.1 to 0.5 eV (a Lorentzian's half width), and fitted to 1/(ρ + aη) + cη. The result is the cells' mean ρ, and the extrapolation is our own. The atoms are at rest, so it leaves out phonons, as well as grain boundaries, surfaces, spin–orbit coupling and localisation beyond the cell.", "structures found by": "Three supercells of different shapes each had 128 W and 64 N sites. In each, 6 random N atoms were replaced by O. Each cell was shaken and relaxed on the learned potential PET-MAD, and PBEsol then relaxed its atoms and its cell. The disorder is frozen in, and wasn't annealed. We didn't calculate whether the crystal would hold so much, or would hold it in this form, so a real film may instead have other defects, clusters or a second phase.", "our tests": "We compared about 680 of our results with about 3 defects for each 100 sites, in PBEsol, with the dilute limit by another method and program, which they needn't match exactly. In hosts with ample carriers, about 530 defects with no spin gave a median of 0.99 times that limit, with four fifths between 0.78 and 1.22 times, and all between 0.3 and 2.5. Another 70 weak scatterers, whose limit is under 5 µΩ·cm, gave 0.8 to 2.3 times, and 34 that were run with spin 0.2 to 1.9. In semimetals and other hosts with few carriers, 46 gave 0.1 to 3.3 times. That leaves out the cases that we call unresolved and ten whose guests lay in another place, and no larger amount was compared. The functionals share these errors, so their spread is no bound on them.", "lab check": "This method narrowly passed its lab check on crystals. r²SCAN (or PBEsol, for three with moments) was off by a factor of 1.32 on average, where our limit for passing is 1.35, against the measured residual resistivities of 21 crystals with 2 to 26% of vacancies or solutes. It gave 0.6 to 1.3 times the measured value, but 3.5 times for one nitride whose perfect crystal is unstable. It put in the right order all ten pairs that differ only in amount, and whose measured values differ by over 20%. None had interstitials or exchanged atoms, and none was of NiAl, TiN, Ru, Mo, Rh or Ir.", "doubts": ["Some of these results are doubtful; see the notes after them."], "results": {"r²SCAN": {"the residual resistivity, in µΩ·cm": 29.3, "the same from each cell alone, µΩ·cm": [33.9, 27.7, 26.2], "the same from η of 0.2 to 0.6 eV, µΩ·cm": 32.5, "the same for the perfect crystal, which should give zero, µΩ·cm": 2.6, "states at the Fermi level, per eV and atom": 0.53, "the perfect crystal's states there": 0.56}, "PBEsol": {"the residual resistivity, in µΩ·cm": 27.9, "the same from each cell alone, µΩ·cm": [32.2, 26.8, 24.8], "the same from η of 0.2 to 0.6 eV, µΩ·cm": 31.2, "the same for the perfect crystal, which should give zero, µΩ·cm": 2.8, "states at the Fermi level, per eV and atom": 0.57, "the perfect crystal's states there": 0.6}, "LDA": {"the residual resistivity, in µΩ·cm": 27.8, "the same from each cell alone, µΩ·cm": [32.0, 26.7, 24.7], "the same from η of 0.2 to 0.6 eV, µΩ·cm": 31.1, "the same for the perfect crystal, which should give zero, µΩ·cm": 2.8, "states at the Fermi level, per eV and atom": 0.57, "the perfect crystal's states there": 0.6}}, "the methods' range, as % of their mean": 5, "the resistivity over the number of defects for each 100 of all the sites, µΩ·cm": {"r²SCAN": 9.4, "PBEsol": 8.9, "LDA": 8.9}, "each element's rough share of the states at the Fermi level within the atoms' spheres, in r²SCAN, %": {"W": 94, "N": 6, "O": 1}, "the relaxed cells, in PBEsol": {"density, g/cm³": 17.8, "the perfect crystal's density, g/cm³": 17.8, "swelling over the perfect crystal with as many sites, % by volume (unsure by 0.5 points or more)": 0.3, "the largest principal strain of any cell against the perfect crystal, at equal volumes, % (unsure by up to 2 points)": 0.5, "rms move of the atoms from their sites, Å": 0.06, "shortest and typical distance from an atom of the first element to the nearest of the second, Å": {"O–O": [3.18, 4.7], "O–N": [2.7, 2.78], "O–W": [2.08, 2.13], "N–N": [2.77, 2.83], "N–W": [2.0, 2.1], "W–W": [2.65, 2.71]}}, "the first cell": {"vectors, Å": [[-6.41, -10.641, -3.997], [10.625, -6.387, -3.894], [2.195, -6.358, 11.827]], "atoms, Å": [["N", 2.12, -14.9, -4.03], ["N", 2.18, -19.16, 3.96], ["N", 2.17, -16.98, 5.94], ["N", 4.26, -17.0, 0.03], ["N", 4.27, -14.89, 1.93], ["N", 6.36, -14.91, -3.97], ["N", 6.31, -12.74, -2.06], ["N", 6.4, -17.0, 5.96], ["N", -4.21, -12.77, -0.03], ["N", 6.36, -17.03, -2.04], ["N", -2.14, -10.67, -4.03], ["N", -2.16, -8.49, -1.94], ["N", -2.14, -12.75, 5.88], ["N", 0.06, -12.76, 0.02], ["N", -0.01, -10.64, 1.91], ["N", 2.12, -10.68, -4.01], ["N", 2.11, -8.47, -1.88], ["N", 2.18, -14.87, 4.03], ["N", 2.12, -12.75, 5.91], ["N", 4.27, -12.76, 0.04], ["N", 4.27, -10.64, 1.97], ["N", 6.36, -10.67, -3.96], ["N", 6.36, -8.47, -1.95], ["N", 6.43, -14.88, 3.91], ["N", 6.41, -12.75, 5.92], ["N", 8.57, -12.76, -0.01], ["N", 8.52, -10.63, 1.99], ["N", -2.09, -10.62, 3.92], ["N", 8.51, -14.88, 1.94], ["N", 0.01, -8.51, 0.0], ["N", 0.05, -10.62, 9.84], ["N", 2.18, -10.62, 4.0], ["N", 2.14, -8.5, 5.88], ["N", 4.25, -8.51, 0.02], ["N", 4.23, -6.38, 2.02], ["N", 4.34, -12.77, 7.94], ["N", 2.11, -4.24, -1.9], ["N", 6.43, -10.63, 3.94], ["N", 6.41, -8.5, 5.93], ["N", 8.54, -8.51, 0.03], ["N", 2.09, -17.01, -1.96], ["N", 8.56, -12.78, 7.9], ["N", 6.37, -4.23, -1.89], ["N", 10.68, -10.62, 4.01], ["N", 4.27, -19.13, 1.92], ["N", 0.01, -4.25, -0.05], ["N", -0.03, -2.13, 1.92], ["N", 0.07, -8.49, 7.81], ["N", 10.68, -12.73, 5.92], ["N", 2.2, -6.36, 4.01], ["N", 2.16, -4.25, 5.84], ["N", 4.26, -4.24, 0.02], ["N", 4.35, -8.5, 7.87], ["N", -2.1, -16.97, 5.87], ["N", 0.03, -17.0, 0.03], ["N", 0.0, -14.88, 1.92], ["N", 2.21, -6.38, 11.75], ["N", 4.2, -14.89, -5.86], ["O", 2.01, -12.71, -1.91], ["O", 6.52, -19.15, 3.84], ["O", -2.05, -14.87, 3.94], ["O", -0.16, -6.39, 1.98], ["O", 0.08, -12.75, 7.86], ["O", -2.19, -12.78, -2.05], ["W", 2.11, -14.97, -1.9], ["W", 4.23, -14.81, -3.76], ["W", 4.19, -14.87, -0.18], ["W", 2.14, -14.87, 1.91], ["W", 2.17, -19.12, 6.06], ["W", 4.2, -19.13, 4.01], ["W", 2.14, -12.79, -4.08], ["W", -0.07, -12.78, -2.09], ["W", 4.3, -17.01, 2.14], ["W", 6.38, -17.04, 0.07], ["W", 6.43, -16.93, 3.84], ["W", 4.3, -17.08, 5.71], ["W", 6.35, -14.91, -1.86], ["W", -2.12, -8.46, 0.17], ["W", -2.13, -8.47, 3.73], ["W", 6.39, -14.85, 1.8], ["W", 4.16, -12.76, -5.83], ["W", -2.04, -12.7, 7.99], ["W", 6.31, -12.78, -4.17], ["W", 4.31, -12.75, -2.06], ["W", -4.22, -12.77, 2.07], ["W", -2.09, -12.72, 0.09], ["W", -2.14, -12.68, 3.78], ["W", 6.39, -19.2, 1.73], ["W", -2.13, -10.53, -1.91], ["W", 0.0, -10.66, -3.78], ["W", -0.04, -10.64, -0.19], ["W", -2.14, -10.63, 1.81], ["W", -2.08, -14.86, 6.09], ["W", 0.14, -14.88, 4.03], ["W", 0.03, -14.97, 7.78], ["W", -4.3, -8.51, -2.19], ["W", 0.02, -12.78, 2.12], ["W", 2.15, -12.76, 0.21], ["W", 2.16, -12.73, 3.81], ["W", 0.01, -12.81, 5.72], ["W", 2.13, -10.53, -1.88], ["W", 4.23, -10.67, -3.76], ["W", 4.23, -10.63, -0.13], ["W", 2.13, -10.61, 1.89], ["W", 2.15, -14.87, 6.14], ["W", 4.27, -14.89, 4.05], ["W", 4.31, -14.92, 7.84], ["W", -0.02, -8.49, -2.11], ["W", 4.31, -12.77, 2.13], ["W", 6.39, -12.74, 0.06], ["W", 6.42, -12.75, 3.83], ["W", 4.29, -12.76, 5.83], ["W", 6.38, -10.59, -1.85], ["W", 8.49, -10.59, -3.78], ["W", 8.53, -10.64, -0.11], ["W", 6.4, -10.62, 1.84], ["W", 6.45, -14.88, 6.02], ["W", 8.54, -14.87, 4.04], ["W", 6.37, -8.53, -4.06], ["W", 4.26, -8.52, -2.08], ["W", 8.53, -12.75, 2.1], ["W", 0.07, -6.35, 4.08], ["W", 10.64, -12.76, 3.82], ["W", 8.54, -12.8, 5.8], ["W", -2.07, -10.63, 6.02], ["W", 0.06, -10.66, 4.03], ["W", 0.01, -10.55, 7.73], ["W", 8.54, -16.98, 5.76], ["W", 0.05, -8.57, 2.11], ["W", 2.13, -8.43, 0.22], ["W", 2.13, -8.49, 3.8], ["W", 0.02, -8.5, 5.71], ["W", -2.07, -6.37, -1.83], ["W", 2.3, -12.76, 8.01], ["W", -0.01, -6.38, -0.14], ["W", 8.37, -12.71, -2.1], ["W", 2.19, -10.63, 6.1], ["W", 4.29, -10.67, 4.08], ["W", 4.32, -10.62, 7.81], ["W", 2.17, -10.65, 9.68], ["W", 4.29, -8.53, 2.12], ["W", 6.4, -8.46, 0.15], ["W", 6.41, -8.51, 3.83], ["W", 4.29, -8.54, 5.78], ["W", 2.15, -6.36, -1.78], ["W", 6.44, -12.73, 8.02], ["W", 4.26, -6.38, -0.08], ["W", 2.19, -6.38, 1.9], ["W", 6.43, -10.63, 6.05], ["W", 8.55, -10.65, 4.1], ["W", 8.53, -10.65, 7.82], ["W", 4.25, -4.29, -2.08], ["W", 8.54, -8.52, 2.13], ["W", 10.66, -8.49, 0.15], ["W", 4.24, -19.12, -0.18], ["W", 2.14, -19.17, 1.85], ["W", 6.38, -6.36, -1.82], ["W", 10.68, -12.76, 8.03], ["W", 8.49, -6.37, -0.07], ["W", 6.39, -6.37, 1.91], ["W", 10.71, -10.62, 6.12], ["W", -4.31, -14.87, 3.96], ["W", 6.4, -21.35, 3.84], ["W", 2.09, -14.89, -6.13], ["W", -0.02, -4.2, 2.07], ["W", 2.13, -4.25, 0.21], ["W", 2.1, -4.24, 3.75], ["W", 10.66, -10.61, 1.89], ["W", 10.66, -14.87, 6.02], ["W", 2.19, -8.49, 7.98], ["W", -0.07, -2.13, -0.18], ["W", 8.48, -8.5, -2.07], ["W", 2.24, -6.37, 6.1], ["W", 4.32, -6.41, 4.12], ["W", 4.3, -6.45, 7.77], ["W", 2.19, -6.35, 9.64], ["W", 4.31, -4.32, 2.13], ["W", -0.02, -14.87, -3.79], ["W", 0.03, -14.87, -0.18], ["W", -2.13, -14.88, 1.78], ["W", 4.34, -8.49, 9.97], ["W", 6.46, -8.52, 8.03], ["W", -2.2, -12.77, -4.17], ["W", -4.39, -12.74, -2.14], ["W", 0.02, -17.01, 2.13], ["W", 2.14, -17.03, 0.15], ["W", 2.17, -17.02, 3.83], ["W", 0.03, -17.01, 5.7], ["W", 4.22, -16.99, -5.86], ["W", -4.27, -10.68, -3.85], ["W", -4.23, -10.64, -0.25], ["W", 4.26, -16.99, -2.08]]}, "notes_on_the_results": {"doubts": ["The perfect crystal should give zero, but gives 2.8 µΩ·cm in PBEsol and 2.8 µΩ·cm in LDA, as the fit can take low transitions between a crystal's own bands for scattering. This value may be too high by about as much.", "In our other runs this crystal has imaginary harmonic phonons in PBEsol, though those hadn't converged with their meshes, and the perfect supercell's atoms moved little here. "]}, "run_times": ["relaxations with the learned potential PET-MAD, and not DFT, 4 runs (192 atoms): 22 to 35 s each on 4 vCPUs (Intel Xeon).", "PBEsol relaxation, in VASP, 5 runs (192 atoms): 1,386 to 4,763 s each on 32 vCPUs (AMD EPYC, Intel Xeon).", "r²SCAN single point with optical matrix elements, in VASP, 6 runs (192 atoms): 1,265 to 2,594 s each on 32 vCPUs (AMD EPYC).", "PBEsol single point with optical matrix elements, in VASP, 6 runs (192 atoms): 1,005 to 2,344 s each on 32 vCPUs (AMD EPYC, Intel Xeon).", "LDA single point with optical matrix elements, in VASP, 6 runs (192 atoms): 734 to 1,587 s each on 32 vCPUs (AMD EPYC, Intel Xeon)."]}